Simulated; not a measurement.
{"formula": "CrCoNi", "space_group": "Imm2", "property": "Bader charges", "method": {"name": "r²SCAN, with Bader's analysis of the density", "program": "our DFT code", "known_error": "In our tests on over 100 crystals, our DFT code's and VASP's mean charges of an element differed by 0.01 e in the median, and by about 0.3 e at most, in perchlorates, where our DFT code's match a calculation with all the electrons."}, "notes": ["A Bader charge is not an oxidation state: in a salt it's usually smaller, and in an alloy it also counts how the atoms share the space.", "Our own script averages the atoms' charges, and gives any maximum of the density on a bond between two like atoms of a non-metal or metalloid to those atoms.", "Electrons between the atoms, as in an electride, count as an atom's unless the density has a maximum there.", "The remaining notes are on the crystal's structure and ground state.", "r²SCAN puts the magnetic metals Cr, Fe and Co too low in energy beside many of their compounds, so one that has been made can seem unstable, most of all where that element is among its competing phases.", "r²SCAN can give a metal moments that are too large, or that the real one lacks, and can choose the wrong order."], "caution": "The crystal's structure or ground state is in some doubt; see the notes after the results.", "values": {"mean_charges_e": {"Cr": 0.67, "Co": -0.23, "Ni": -0.45}, "mean_basin_volumes_Å3": {"Cr": 10.2, "Co": 11.8, "Ni": 11.9}}, "structure": {"cell": {"a": 2.568, "b": 3.447, "c": 7.654}, "sites": [["Cr", "2a", 0, 0, 0], ["Co", "2a", 0, 0, 0.3267], ["Ni", "2a", 0, 0, 0.6674]], "relaxed_in": "r²SCAN", "starting_structure": "a calculated one from the Alexandria database"}, "ground_state": {"method": "r²SCAN", "program": "our DFT code", "energy_above_hull_meV_per_atom": 158, "magnetic_order": "antiferromagnetic"}, "notes_on_the_results": {"notes": ["The remaining notes are on the crystal's structure and ground state.", "In its magnetic order, a distortion strains the crystal by up to 0.5% and shifts atoms by up to 0.04 Å, which is averaged out in the structure that is given."]}, "run_times": {"this_property": ["Our DFT code, r²SCAN single point with Bader charges (6 atoms, 3,840 k-points, spin-polarised): 2.0 min on 16 vCPUs (AMD EPYC)."]}}